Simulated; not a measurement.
{"formula": "YB2", "space_group": "P6/mmm", "property": "relaxed structure and ground state", "method": {"name": "LDA", "program": "dft", "in_general": "The crystal is relaxed with density functional theory in a plane-wave PAW code, using LDA, the local density approximation, with spin. DFT starts from a learned potential's guess (PET-MAD or PET-OMat) where that lies near the starting structure, and from the starting structure too where the guess goes far. A few collinear magnetic orders are tried wherever a moment survives, and the relaxation keeps the starting symmetry unless such an order lowers it. All this is at 0 K, for perfectly ordered crystals, without zero-point energy, spin–orbit coupling, a Hubbard U or long-range dispersion forces.", "caveats": ["Its PAW files were made for PBE, and in tests two programs' LDA formation energies typically differed by 0.01 eV per atom, and by 0.02 in oxides."]}, "values": {"volume_Å3_per_atom": 11.56, "density_g_per_cm3": 5.29, "formation_energy_eV_per_atom": -0.637, "band_gap_eV": 0.0, "magnetic_order": "none"}, "structure": {"cell": {"a": 3.245, "c": 3.804}, "sites": [["Y", "1a", 0, 0, 0], ["B", "2d", "1/3", "2/3", 0.5]], "relaxed_in": "LDA", "starting_structure": "a measured one from the Crystallography Open Database", "before_relaxation": {"space_group": "P6/mmm", "cell": {"a": 3.304, "c": 3.846}, "sites": [["Y", "1a", 0, 0, 0], ["B", "2d", "1/3", "2/3", 0.5]]}}, "measured": ["Measured at an unlisted temperature: a = 3.304 Å and c = 3.846 Å (High Temperatures-High Pressures 22, 453, 1990; COD 1510853). The relaxed volume is 4.6% smaller."], "notes_on_the_results": {"notes": ["Relaxed YB₂: space group P6/mmm, 3 atoms in the primitive cell, 11.56 Å³ per atom, 5.29 g/cm³", "Neighbours: Y has 12 B at 2.67 Å and 6 Y at 3.24 Å. B has 3 B at 1.87 Å and 6 Y at 2.67 Å.", "Formation energy: −0.637 eV per atom, from hcp Y (space group P6_3/mmc) and α-rhombohedral B (space group R-3m).", "Magnetism: no moments. No lower state came from starting with parallel spins.", "Band gap (LDA): none, so it is a metal. The density of states at the Fermi level, averaged over about 0.1 eV, is 0.33 per eV per atom."]}, "run_times": {"this_calculation": ["LDA single point, 4 runs (3 atoms): from 2 s (1,089 k-points, light settings) to 4 s (1,089 k-points, spin-polarised, light settings) on 4 vCPUs, summing to 12 s.", "LDA relaxation, 2 runs (3 atoms): 4 s (1,440 k-points, 6 steps) and 6 s (7,200 k-points, 4 steps) on 4 vCPUs (AMD EPYC).", "LDA single point with band energies (3 atoms, 1,440 k-points, bands at 414 k-points): 5 s on 4 vCPUs (Intel Xeon).", "Together these used 1.8 vCPU-minutes."]}}